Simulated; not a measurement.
{"formula": "LaCu2In", "space_group": "Fm-3m", "property": "pair of antisites", "of": {"defect": "two of Cu, In and La on each other's sites", "charge": 0}, "method": {"name": "r²SCAN supercell, relaxed in a fixed cell", "program": "dft", "known_error": "It wasn't checked against measurement; in our tests larger cells changed it by up to 0.52 eV, and may change it by more where the two atoms aren't neighbours or leave their sites."}, "notes": ["The remaining notes are on the crystal's structure and ground state.", "A real form can lie above another if it is made at high pressure or temperature. DFT can also misrank two forms, as r²SCAN puts rutile above anatase, and hcp Co above bcc."], "values": {"energy_to_exchange_two_nearby_atoms_eV": null}, "structure": {"cell": {"a": 6.852}, "sites": [["La", "4a", 0, 0, 0], ["Cu", "8c", 0.25, 0.25, 0.25], ["In", "4b", 0.5, 0.5, 0.5]], "relaxed_in": "r²SCAN", "starting_structure": "a measured one from the Crystallography Open Database"}, "ground_state": {"method": "r²SCAN", "program": "dft", "energy_above_hull_meV_per_atom": 68, "magnetic_order": "none"}, "notes_on_the_results": {"notes": ["Its energy isn't settled. Of the 12 atoms over 5.7 Å away, it moves 2 by more than the 0.5 Å that is allowed. The largest such move is Cu's 0.59 Å, so the supercell may be too small for it, or the crystal unstable. In a supercell of 48 atoms that repeats every 9.7 Å, the calculation gave 0.97 eV for the exchange of Cu–In (2.97 Å). The swap is set against the supercell relaxed without it, which lies 0.12 eV under the undistorted crystal. A lone swap's energy in this crystal may be very different, so nothing here counts as a value. A learned potential (PET-OMat) gave DFT its first guess.", "The remaining notes are on the crystal's structure and ground state.", "Another structure of this formula, one from Alexandria in space group Pmma, lies 32 meV per atom below the crystal."]}, "run_times": {"this_property": ["The learned potential PET-OMat, relaxations of a supercell with an antisite pair (48 atoms, 3 defect positions): 54 s on 16 vCPUs (AMD EPYC).", "r²SCAN relaxation in a fixed cell, 4 runs (48 atoms, 18 k-points): from 76 s (6 steps) to 2.5 min (11 steps) on 16 vCPUs (AMD EPYC), summing to 6.6 min.", "r²SCAN single point, 10 runs (48 atoms): from 84 s (18 k-points, spin-polarised) to 5.5 min (144 k-points) on 16 vCPUs (AMD EPYC), summing to 27 min.", "r²SCAN single point, 2 runs (4 atoms): 3 s (6×6×6 k-mesh) and 7 s (12×12×12 k-mesh) on 4 vCPUs (AMD EPYC).", "Together these used 9.1 vCPU-hours.", "Its runs, timed or not, include those on the perfect crystal."]}}